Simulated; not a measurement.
{"formula": "Ba2MgPd4Sb3", "space_group": "P-4m2", "property": "electric field gradients and quadrupole couplings", "method": {"name": "r²SCAN", "program": "our DFT code", "known_error": "In our tests on 74 crystals, 83 quadrupole couplings of various elements lay typically 10% from the measured ones, and within 25% four times in five, though small ones can be far off."}, "notes": ["The gradients are for atoms at rest. Vzz is the tensor's principal value of largest size. A coupling is the size of eQVzz/h, for the isotope's tabulated quadrupole moment Q (Stone, IAEA, INDC(NDS)-0833, 2021). A site's number counts its element's sites in the structure's order.", "Spin–orbit coupling is left out, which can move the gradients at and beside Sb. In our tests it moved some heavy elements' by next to nothing, and Bi's in Bi₂Se₃ by over half."], "caution": "Some of these results are doubtful; see the notes after them.", "structure": {"cell": {"a": 4.705, "c": 10.85}, "sites": [["Ba", "2g", 0, 0.5, 0.2576], ["Mg", "1a", 0, 0, 0], ["Pd", "1c", 0.5, 0.5, 0.5], ["Pd", "1d", 0, 0, 0.5], ["Pd", "2g", 0, 0.5, 0.8758], ["Sb", "1b", 0.5, 0.5, 0], ["Sb", "2g", 0, 0.5, 0.6248]], "relaxed_in": "r²SCAN", "starting_structure": "a calculated one from the Alexandria database"}, "values": {"sites": {"Ba": {"Vzz_1e21_V_per_m2": -2.36, "asymmetry": 0.65, "isotope": "137Ba", "quadrupole_coupling_size_MHz": 13.5, "highest_NQR_line_MHz": 7.2}, "Mg": {"Vzz_1e21_V_per_m2": 1.33, "asymmetry": 0.0, "isotope": "25Mg", "quadrupole_coupling_size_MHz": 6.38, "highest_NQR_line_MHz": 1.91}, "Pd1": {"Vzz_1e21_V_per_m2": 2.96, "asymmetry": 0.0, "isotope": "105Pd", "quadrupole_coupling_size_MHz": 47.3, "highest_NQR_line_MHz": 14.2}, "Pd2": {"Vzz_1e21_V_per_m2": 1.97, "asymmetry": 0.0, "isotope": "105Pd", "quadrupole_coupling_size_MHz": 31.4, "highest_NQR_line_MHz": 9.42}, "Pd3": {"Vzz_1e21_V_per_m2": 12.0, "asymmetry": 0.23, "isotope": "105Pd", "quadrupole_coupling_size_MHz": 191, "highest_NQR_line_MHz": 56.6}, "Sb1": {"Vzz_1e21_V_per_m2": -7.92, "asymmetry": 0.0, "Vzz_axis": "along c", "isotope": "121Sb", "quadrupole_coupling_size_MHz": 104, "highest_NQR_line_MHz": 31.2}, "Sb2": {"Vzz_1e21_V_per_m2": 4.57, "asymmetry": 0.93, "Vzz_axis": "along c (towards a neighbouring Pd)", "isotope": "121Sb", "quadrupole_coupling_size_MHz": 60.0, "highest_NQR_line_MHz": 16.0}}}, "ground_state": {"method": "r²SCAN", "program": "our DFT code", "energy_above_hull_meV_per_atom": 19, "magnetic_order": "none"}, "notes_on_the_results": {"notes": ["By Löwdin's projections, Sb1's p orbital along the axis of Vzz holds 1.25 electrons, and the two across it 1.28 each on average; Sb2's p orbital along the axis of Vzz holds 1.15 electrons, and the two across it 1.19 each on average. These counts move charge from anions to cations, so they compare only between sites with like neighbours, and to about 0.03 electron. In our tests an imbalance of under 0.2 electron followed the gradient poorly.", "The gradient at Pd1, Pd2 and Pd3 is what is left of large parts that cancel. In our repeats of gradients over 0.3 × 10²¹ V/m² that passed our other checks, our DFT code's and VASP's sizes differed by over a quarter at 3 of 36 sites of Pd and 12 of 55 of Pt.", "At Ba, Mg, Pd1, Pd2 and Pd3, a coarser mesh of k-points may change the gradient by up to a quarter, or by 0.04 × 10²¹ V/m² where it is small.", "Where the asymmetry is near 1, Vzz's sign and axis say little."]}, "run_times": {"this_property": ["Our DFT code, r²SCAN single point with electric field gradients (10 atoms, 1,620 k-points): 33 s on 16 vCPUs (AMD EPYC).", "Our DFT code, r²SCAN single point with electric field gradients (10 atoms, 768 k-points): 61 s on 4 vCPUs (AMD EPYC).", "Our DFT code, r²SCAN single point (10 atoms, 384 k-points): 62 s on 4 vCPUs (AMD EPYC).", "Together these used 17 vCPU-minutes."]}}